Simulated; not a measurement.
{"formula": "KBiMgI6", "space_group": "P312", "property": "spin–orbit splittings at the band edges", "method": {"name": "r²SCAN with spin–orbit coupling", "program": "dft", "known_error": "In our tests on 11 semiconductors with no atom heavier than tellurium, r²SCAN's split-off energies were typically 5% under the measured ones (in Carrier and Wei, arXiv:cond-mat/0403409), while its gaps are usually too narrow, and its spin splittings have had only one test against measurement (Sakano et al., arXiv:1205.3005)."}, "notes": ["The bands, and so the gap, were made self-consistent with spin–orbit coupling, with no atom moved.", "Coordinates of k are in the reciprocal axes of the conventional cell.", "The remaining notes are on the crystal's structure and ground state.", "Without spin–orbit coupling, the gap in r²SCAN+rVV10 of a compound of Pb, Bi or Po can be far wider than the real one, as it is in PbTe and Bi₂Te₃.", "With spin–orbit coupling a gap in r²SCAN+rVV10 is usually too narrow, so it needn't be nearer the real one than the gap without."], "structure": {"cell": {"a": 7.701, "c": 7.421}, "sites": [["K", "1a", 0, 0, 0], ["Bi", "1d", "1/3", "2/3", 0.5], ["Mg", "1f", "2/3", "1/3", 0.5], ["I", "6l", 0.3738, 0.0158, 0.2662]], "relaxed_in": "r²SCAN+rVV10", "starting_structure": "a calculated one from the Alexandria database"}, "values": {"r²SCAN_gap_without_the_coupling_eV": 3.09, "r²SCAN_gap_with_the_coupling_eV": 1.98, "valence_top_at": "near k = (0.33, −0.17, 0.38)", "conduction_bottom_at": "near k = (0.67, −0.33, 0.21)", "valence_spin_splitting_meV": 140, "conduction_spin_splitting_meV": 290}, "ground_state": {"method": "r²SCAN+rVV10", "program": "dft", "energy_above_hull_meV_per_atom": 29, "magnetic_order": "none"}, "notes_on_the_results": {"notes": ["Without the coupling, neither edge is a threefold level that lies clear of the other bands, so no split-off energy is given.", "Spins at the valence edge: the band's two branches lie 137 meV apart. The edge is a valley away from the k-points at which time reversal makes them meet, so it has no linear coefficient. Of such points the band comes nearest to the edge at M, 60 meV lower, near which its branches part by 2αk, with α of 0.42 eV Å roughly along [0 1 0], 0.34 along [2 1 0], and 0.12 at right angles to both.", "Spins at the conduction edge: the band's two branches lie 288 meV apart, with their spins along [0 0 1]. The edge is a valley away from the k-points at which time reversal makes them meet, so it has no linear coefficient. Of such points the band comes nearest to the edge at A, 81 meV higher, near which its branches part by 2αk, with α of 0.51 eV Å along [0 0 1] and 0.35 across it."]}, "run_times": {"this_property": ["r²SCAN single point, 2 runs (9 atoms): 8 s (3×3×3 k-mesh) and 16 s (5×5×5 k-mesh) on 4 vCPUs (Intel Xeon).", "r²SCAN single point with band energies, 3 runs (9 atoms, 3×3×3 k-mesh): from 18 s (bands at 19 k-points) to 29 s (bands at 37 k-points) on 4 vCPUs (Intel Xeon), summing to 74 s.", "r²SCAN+SOC single point with band energies (9 atoms, 3×3×3 k-mesh, with a search for the band edges over many further k-points): 29 s on 16 vCPUs (Intel Xeon).", "Together these used 14 vCPU-minutes."]}}